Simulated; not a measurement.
{"property": "hyperfine couplings of a paramagnetic defect, as ESR and ENDOR would see them", "host": "wurtzite GaN", "formula": "GaN", "defect": "an interstitial Co", "symbol": "Co_i", "charge": 1, "spin_S": "1", "method": "Every coupling is calculated by DFT, and not measured, in the plane-wave PAW program VASP 6.6.1 (a patched build), with the tensors as in Szász, Hornos, Marsman and Gali (Phys. Rev. B 88, 075202). Each is under its method's name: the screened hybrid HSE06; DD-PBE0, an unscreened hybrid with a share of 1/ε∞ = 0.184 of exact exchange (with ε∞ from r²SCAN in our DFT code); the meta-GGA r²SCAN; or the GGA PBEsol. With less exact exchange a trapped carrier tends to spread further. The cell has 156 sites, on r²SCAN's lattice from our DFT code, with the Γ point alone, a cutoff of 405 eV and the PAW files Co_pv, Ga_d_GW and N. The starting structure and the spin came from an earlier search over sites, shapes and spins, in r²SCAN and HSE06 in our DFT code. HSE06 relaxed it at that spin, aiming at forces under 0.05 eV/Å. Each method was then made self-consistent at that one structure and spin, from HSE06's orbitals. To show the one k-point's error, which is probably smaller in the hybrids, PBEsol was also run on a 2×2×2 Monkhorst–Pack mesh. The contact term includes VASP's perturbative term for the core's polarisation at Co and N, which VASP finds with a GGA's potential in every method. It leaves out the frozen core's polarisation at Ga. No zero-field splitting is given, since this method can't give one for spins on heavier atoms or on separate anions. The calculation is scalar-relativistic, with no spin–orbit coupling, and so has no g shift and no orbital term. It has no vibrations either. Nuclear spins, moments and abundances are from EasySpin's table, after Stone (IAEA INDC(NDS)-0658 and 0650).", "lab_check": "For transition-metal guests' own nuclei, the method missed its check against 28 measured couplings: HSE06's median error in a coupling's size was 39%, with 8 within 30%. DD-PBE0's was 39%, r²SCAN's 51% and PBEsol's 48%. Even the 16 d³ and d⁵ ions of V to Fe, which have little orbital moment, were all too small in size in HSE06, by 30 to 57%. The 5 d⁷ and d⁸ ions of Co, Ni and Cu, whose orbital term is left out, were all too large, by 15 to 216%. For nuclei other than transition-metal guests' own, the method passed its check against 73 measured couplings of 45 centres: HSE06's median error in a coupling's size was 7%, with 65 within 30%. DD-PBE0's was 7%, r²SCAN's 10% and PBEsol's 19%. HSE06's median error in 16 measured quadrupole couplings' sizes was 8%, and 58 of 71 centres had the point group of their source's model. Signs weren't checked, and many of the measured values were read from abstracts or from others' tables. Another 8 measured centres have no finished calculation.", "known_error": "In tests in HSE06 on a few centres, the largest coupling of the atom with the most spin changed by up to 7% in a cell twice as large (5 centres, in SiC, AlN, Si₃N₄ and HfO₂), by up to 3% with a higher cutoff and finer grids (9 centres), and by under 1% when relaxed further (10). In the first two of those tests, weaker couplings changed by up to 11% and 6%. All of those were at the Γ point. For five more centres in smaller cells of InGaZnO₄, In₂O₃ and ZnO, three of them at a mean-value point, the higher cutoff and finer grids changed none by over 4%. In narrower gaps the spin reaches further, and the errors are larger: for Se⁺ in Si, in PBEsol, 512 sites on a mesh changed the nearest Si's coupling by about 20%, and a weaker one by over a factor of two. Each PAW file was tested on a few small radicals or free ions, against all-electron X2C in PySCF in the same functional, with the coupling's operator by our own code. Each isotope below has VASP's error in a for the worst test with s-like spin, and for the worst with pure p or d spin, whose a comes from polarisation alone, where there was such a test. Those errors are percentages of the all-electron HSE06 value, and a positive one lies on the side away from zero. With p or d spin, much of r²SCAN's and PBEsol's difference from HSE06 in a is this error in the core's treatment, so b and the atoms' spins compare the functionals more fairly. The field gradients weren't tested in that way. Quadrupole couplings of B, Zn, Ga, Ge and In may be somewhat off. Searching 47 defects again, with three times the random moves, found a state that was over 0.1 eV lower at 5 of their 154 stable charges (3%), all in oxides.", "definitions": "Couplings are for H = S·A·I, with the state's whole spin S, and include the sign of the isotope's magnetic moment. The isotropic part a is the contact term. The axial part b is half of the dipolar principal value of largest size, so an axial tensor has a + 2b along its axis and a − b across it. At g = 2, 28.0 MHz splits a line by 1 mT. Vzz is the electric field gradient's principal value of largest size, and η is |Vxx − Vyy|/|Vzz|. In the methods other than HSE06, b and Vzz are from the principal values whose axes lie nearest to HSE06's. An atom's spin is the net spin, in electrons, of all the space that is nearer to it than to any other atom, so a vacancy's is shared among its neighbours. The parts by angular momentum are those within its PAW sphere, which misses much of a diffuse orbital and can take in some of a neighbour's. Places are in Å from the defect's middle. They and the axes are in the Cartesian frame of the primitive cell below. A small v is a vacancy.", "notes": ["Spin lies in the d shell of Co. Except in high-spin d⁵ and octahedral d³, the missing orbital term can change its couplings by up to a factor of three, or even their sign.", "A list of an atom's neighbours stops at twelve, so more can lie within its range of lengths."], "structure_in_HSE06": {"in_words": "One Co lies between the sites, with 6 N at 2.13 to 2.41 Å and 6 Ga at 2.26 to 2.56 Å.", "atoms_as_element_x_y_z_spin": ["Co 0.00 0.00 0.00 1.83", "N 0.00 1.87 1.02 0.01", "N -1.62 -0.93 1.02 0.01", "N 1.62 -0.93 1.03 0.01", "Ga 1.75 -1.00 -1.03 -0.01", "Ga -1.74 -1.00 -1.03 -0.01", "Ga 0.00 2.01 -1.03 -0.01", "N 0.00 -1.83 -1.55 0.03", "N -1.59 0.92 -1.55 0.03", "N 1.59 0.92 -1.55 0.03", "Ga 0.00 -1.90 1.70 0.00", "Ga -1.65 0.95 1.70 0.00", "Ga 1.65 0.95 1.71 0.00"]}, "spin_on_all_atoms_by_element": {"HSE06": {"Co": 1.83, "Ga": 0.02, "N": 0.15}, "DD-PBE0": {"Co": 1.8, "Ga": 0.02, "N": 0.17}, "r²SCAN": {"Co": 1.77, "Ga": 0.03, "N": 0.2}, "PBEsol": {"Co": 1.68, "Ga": 0.05, "N": 0.28}, "PBEsol on the mesh": {"Co": 1.68, "Ga": 0.04, "N": 0.28}}, "isotopes": {"⁵⁹Co": {"I": "7/2", "γ/2π_MHz/T": 10.077, "Q_barn": 0.42, "natural_abundance_percent": 100.0, "tests_on_radicals": {"with pure d spin": {"all_electron_a_in_HSE06_MHz": -307, "VASP's_error_percent": {"HSE06": 6, "r²SCAN": 34, "PBEsol": 7}}}}, "⁶⁹Ga": {"I": "3/2", "γ/2π_MHz/T": 10.248, "Q_barn": 0.171, "natural_abundance_percent": 60.108, "tests_on_radicals": {"with s-like spin": {"all_electron_a_in_HSE06_MHz": 1783, "VASP's_error_percent": {"HSE06": -1, "r²SCAN": -3, "PBEsol": 0}}, "with pure p spin": {"all_electron_a_in_HSE06_MHz": -310, "VASP's_error_percent": {"HSE06": 22, "r²SCAN": 31, "PBEsol": 5}}, "VASP's_error_in_b_in_HSE06_percent": -2}}, "¹⁴N": {"I": "1", "γ/2π_MHz/T": 3.078, "Q_barn": 0.02044, "natural_abundance_percent": 99.632, "tests_on_radicals": {"with s-like spin": {"all_electron_a_in_HSE06_MHz": 127, "VASP's_error_percent": {"HSE06": 2, "r²SCAN": 13, "PBEsol": 5}}, "with pure p spin": {"all_electron_a_in_HSE06_MHz": 26.2, "VASP's_error_percent": {"HSE06": 6, "r²SCAN": 67, "PBEsol": 22}}, "VASP's_error_in_b_in_HSE06_percent": 3}}}, "about_the_shells": "No symmetry was imposed on the runs. The approximate point group has those of the crystal's operations that keep the nearby atoms within 0.07 Å (0.2 Å in a flexible network, if its bonds match), and the main spins and their couplings within 15%, in HSE06 or on a mesh if one was run. Spins and tensors are averaged over it, since the supercell and its k-point often have less symmetry than the defect. Where they split like nuclei by more than that, the group found is too low. A shell is the nuclei of one element that lie about as far from the defect's middle and whose principal values match within about 5% of the largest, by symmetry or by chance. Its values are their mean, and its place, neighbours and axis are those of one of them. Only the defect's own atoms, those with the most spin and the most strongly coupled are given, and none that lies nearly as close to the defect's image in the next cell. The values are for one frozen structure, whose spin can be gathered on fewer atoms than ESR finds. A real centre that hops or tunnels between like distortions shows their average, and one on another of the host's sites may differ.", "approximate_point_group": "C3v", "shells": [{"nucleus": "⁵⁹Co", "count": 1, "role": "the defect's own and the one with the most spin in HSE06", "place_Å": "0.00 0.00 0.00", "neighbours": "6 N at 2.13 to 2.41 Å and 6 Ga at 2.26 to 2.56 Å", "spin_on_each_atom": {"HSE06": 1.826, "DD-PBE0": 1.8, "r²SCAN": 1.772, "PBEsol": 1.676, "PBEsol on the mesh": 1.676}, "spin_in_its_sphere_in_HSE06": {"s": 0.005, "p": 0.015, "d": 1.804}, "isotropic_a_MHz": {"HSE06": -151, "DD-PBE0": -147, "r²SCAN": -124, "PBEsol": -127, "PBEsol on the mesh": -126}, "core's_part_of_a_in_HSE06_MHz": -225, "axial_b_MHz": {"HSE06": -14.7, "DD-PBE0": -14.8, "r²SCAN": -13.4, "PBEsol": -15.9, "PBEsol on the mesh": -16.0}, "principal_values_in_HSE06_MHz": [-180, -136, -136], "axis_of_b_in_HSE06": "0.00 0.00 1.00", "quadrupole_coupling_eQVzz/h_MHz": {"HSE06": -11.8, "DD-PBE0": -12.4, "r²SCAN": -8.52, "PBEsol": -15.9, "PBEsol on the mesh": -15.6}, "η_in_HSE06": 0.0}, {"nucleus": "⁶⁹Ga", "count": 3, "place_Å": "0.00 3.70 1.66", "from_the_nearest_atom_with_the_most_spin_Å": 4.06, "neighbours": "4 N at 1.94 to 1.95 Å", "spin_on_each_atom": {"HSE06": 0.009, "DD-PBE0": 0.01, "r²SCAN": 0.011, "PBEsol": 0.013, "PBEsol on the mesh": 0.013}, "spin_in_its_sphere_in_HSE06": {"s": 0.005, "p": 0.006}, "isotropic_a_MHz": {"HSE06": 43.0, "DD-PBE0": 45.5, "r²SCAN": 53.0, "PBEsol": 56.0, "PBEsol on the mesh": 56.3}, "axial_b_MHz": {"HSE06": 2.36, "DD-PBE0": 2.53, "r²SCAN": 2.72, "PBEsol": 3.3, "PBEsol on the mesh": 3.29}, "principal_values_in_HSE06_MHz": [47.7, 40.6, 40.6], "axis_of_b_in_HSE06": "0.00 0.94 0.33", "quadrupole_coupling_eQVzz/h_MHz": {"HSE06": 7.15, "DD-PBE0": 7.34, "r²SCAN": 7.3, "PBEsol": 8.23, "PBEsol on the mesh": 8.19}, "η_in_HSE06": 0.21}, {"nucleus": "⁶⁹Ga", "count": 3, "place_Å": "0.00 2.01 -1.03", "from_the_nearest_atom_with_the_most_spin_Å": 2.26, "neighbours": "4 N at 1.86 to 2.06 Å and 1 Co at 2.26 Å", "spin_on_each_atom": {"HSE06": -0.006, "DD-PBE0": -0.006, "r²SCAN": -0.006, "PBEsol": -0.005, "PBEsol on the mesh": -0.005}, "spin_in_its_sphere_in_HSE06": {"s": -0.003, "p": -0.003, "d": -0.001}, "isotropic_a_MHz": {"HSE06": -26.4, "DD-PBE0": -26.9, "r²SCAN": -26.7, "PBEsol": -30.0, "PBEsol on the mesh": -30.0}, "axial_b_MHz": {"HSE06": 1.11, "DD-PBE0": 1.11, "r²SCAN": 1.14, "PBEsol": 1.01, "PBEsol on the mesh": 1.01}, "principal_values_in_HSE06_MHz": [-27.5, -27.5, -24.2], "axis_of_b_in_HSE06": "0.00 -0.41 0.91", "quadrupole_coupling_eQVzz/h_MHz": {"HSE06": -47.4, "DD-PBE0": -47.6, "r²SCAN": -47.9, "PBEsol": -48.1, "PBEsol on the mesh": -48.1}, "η_in_HSE06": 0.25}, {"nucleus": "⁶⁹Ga", "count": 3, "place_Å": "1.60 0.92 -3.53", "from_the_nearest_atom_with_the_most_spin_Å": 3.98, "neighbours": "4 N at 1.94 to 1.97 Å", "spin_on_each_atom": {"HSE06": 0.005, "DD-PBE0": 0.005, "r²SCAN": 0.006, "PBEsol": 0.007, "PBEsol on the mesh": 0.007}, "spin_in_its_sphere_in_HSE06": {"s": 0.001, "p": 0.003}, "isotropic_a_MHz": {"HSE06": 12.5, "DD-PBE0": 13.5, "r²SCAN": 15.7, "PBEsol": 18.3, "PBEsol on the mesh": 16.9}, "axial_b_MHz": {"HSE06": 1.18, "DD-PBE0": 1.26, "r²SCAN": 1.34, "PBEsol": 1.64, "PBEsol on the mesh": 1.67}, "principal_values_in_HSE06_MHz": [14.8, 11.5, 11.1], "axis_of_b_in_HSE06": "0.13 0.07 0.99", "quadrupole_coupling_eQVzz/h_MHz": {"HSE06": 8.15, "DD-PBE0": 8.14, "r²SCAN": 8.04, "PBEsol": 8.08, "PBEsol on the mesh": 8.16}, "η_in_HSE06": 0.15}, {"nucleus": "¹⁴N", "count": 3, "place_Å": "1.59 0.92 -1.55", "from_the_nearest_atom_with_the_most_spin_Å": 2.41, "neighbours": "4 Ga at 1.96 to 2.00 Å", "spin_on_each_atom": {"HSE06": 0.033, "DD-PBE0": 0.035, "r²SCAN": 0.038, "PBEsol": 0.048, "PBEsol on the mesh": 0.048}, "spin_in_its_sphere_in_HSE06": {"s": 0.006, "p": 0.021}, "isotropic_a_MHz": {"HSE06": 9.09, "DD-PBE0": 9.35, "r²SCAN": 10.3, "PBEsol": 10.4, "PBEsol on the mesh": 10.4}, "core's_part_of_a_in_HSE06_MHz": -0.66, "axial_b_MHz": {"HSE06": 1.15, "DD-PBE0": 1.2, "r²SCAN": 1.24, "PBEsol": 1.43, "PBEsol on the mesh": 1.44}, "principal_values_in_HSE06_MHz": [11.4, 7.96, 7.92], "axis_of_b_in_HSE06": "-0.64 -0.37 0.67", "quadrupole_coupling_eQVzz/h_MHz": {"HSE06": -0.44, "DD-PBE0": -0.44, "r²SCAN": -0.45, "PBEsol": -0.47, "PBEsol on the mesh": -0.47}, "η_in_HSE06": 0.05}, {"nucleus": "¹⁴N", "count": 3, "place_Å": "0.00 1.87 1.03", "from_the_nearest_atom_with_the_most_spin_Å": 2.13, "neighbours": "4 Ga at 1.94 to 2.06 Å and 1 Co at 2.13 Å", "spin_on_each_atom": {"HSE06": 0.011, "DD-PBE0": 0.014, "r²SCAN": 0.017, "PBEsol": 0.028, "PBEsol on the mesh": 0.028}, "spin_in_its_sphere_in_HSE06": {"s": 0.004, "p": 0.005}, "isotropic_a_MHz": {"HSE06": 5.96, "DD-PBE0": 6.18, "r²SCAN": 6.74, "PBEsol": 6.9, "PBEsol on the mesh": 6.92}, "core's_part_of_a_in_HSE06_MHz": -0.09, "axial_b_MHz": {"HSE06": 0.87, "DD-PBE0": 0.91, "r²SCAN": 0.96, "PBEsol": 1.15, "PBEsol on the mesh": 1.15}, "principal_values_in_HSE06_MHz": [7.7, 5.23, 4.97], "axis_of_b_in_HSE06": "0.00 0.94 0.33", "quadrupole_coupling_eQVzz/h_MHz": {"HSE06": 0.57, "DD-PBE0": 0.62, "r²SCAN": 0.62, "PBEsol": 0.78, "PBEsol on the mesh": 0.78}, "η_in_HSE06": 0.21}, {"nucleus": "⁶⁹Ga", "count": 3, "place_Å": "3.20 1.85 -0.92", "from_the_nearest_atom_with_the_most_spin_Å": 3.81, "neighbours": "4 N at 1.94 to 1.96 Å", "spin_on_each_atom": {"HSE06": 0.001, "DD-PBE0": 0.001, "r²SCAN": 0.001, "PBEsol": 0.002, "PBEsol on the mesh": 0.002}, "isotropic_a_MHz": {"HSE06": -0.84, "DD-PBE0": -0.79, "r²SCAN": -1.15, "PBEsol": -1.12, "PBEsol on the mesh": -0.8}, "axial_b_MHz": {"HSE06": -0.32, "DD-PBE0": -0.34, "r²SCAN": -0.35, "PBEsol": -0.42, "PBEsol on the mesh": -0.41}, "principal_values_in_HSE06_MHz": [-1.49, -0.78, -0.27], "axis_of_b_in_HSE06": "-0.50 0.87 0.00", "quadrupole_coupling_eQVzz/h_MHz": {"HSE06": -3.02, "DD-PBE0": -2.99, "r²SCAN": -2.95, "PBEsol": -2.86, "PBEsol on the mesh": -2.9}, "η_in_HSE06": 0.81}, {"nucleus": "¹⁴N", "count": 3, "place_Å": "3.19 1.84 -4.16", "from_the_nearest_atom_with_the_most_spin_Å": 5.55, "neighbours": "4 Ga at 1.94 to 1.96 Å", "spin_on_each_atom": {"HSE06": 0.003, "DD-PBE0": 0.003, "r²SCAN": 0.004, "PBEsol": 0.005, "PBEsol on the mesh": 0.005}, "spin_in_its_sphere_in_HSE06": {"p": 0.002}, "isotropic_a_MHz": {"HSE06": 0.52, "DD-PBE0": 0.56, "r²SCAN": 0.71, "PBEsol": 0.78, "PBEsol on the mesh": 0.67}, "core's_part_of_a_in_HSE06_MHz": -0.05, "axial_b_MHz": {"HSE06": 0.09, "DD-PBE0": 0.1, "r²SCAN": 0.11, "PBEsol": 0.13, "PBEsol on the mesh": 0.14}, "principal_values_in_HSE06_MHz": [0.71, 0.43, 0.43], "axis_of_b_in_HSE06": "-0.54 -0.31 0.78", "quadrupole_coupling_eQVzz/h_MHz": {"HSE06": 0.07, "DD-PBE0": 0.07, "r²SCAN": 0.07, "PBEsol": 0.08, "PBEsol on the mesh": 0.08}}], "agreement_between_methods": {"about": "Each is against HSE06. The overlap is 1 − Σ|s − s′|/Σ(|s| + |s′|) over all atoms, and is 1 where their spins are the same. The counts and the mean are over the shells above that have a principal value of 5 MHz or more in HSE06, and the mean is of the changes' sizes, in the principal value whose axis lies nearest to that of HSE06's largest.", "DD-PBE0": {"overlap_of_the_atoms'_spins": 0.99, "shells_with_the_same_sign_of_a": "6 of 6", "same_strongest_shell": true, "mean_change_in_the_largest_principal_value_percent": 4}, "r²SCAN": {"overlap_of_the_atoms'_spins": 0.97, "shells_with_the_same_sign_of_a": "6 of 6", "same_strongest_shell": true, "mean_change_in_the_largest_principal_value_percent": 15}, "PBEsol": {"overlap_of_the_atoms'_spins": 0.93, "shells_with_the_same_sign_of_a": "6 of 6", "same_strongest_shell": true, "mean_change_in_the_largest_principal_value_percent": 23}}, "host_crystal": {"space_group": "P6_3mc", "primitive_cell_Å": ["3.1839 0.0000 0.0000", "-1.5920 2.7574 0.0000", "0.0000 0.0000 5.1846"], "supercell_matrix": [[3, -1, 1], [-2, -3, 2], [1, -2, -2]], "nearest_image_Å": 12.6}, "run_times": ["a rough start in PBEsol or PBEsol+U, an HSE06 relaxation, and the couplings in HSE06 and then in the three other methods, and in PBEsol on a mesh, in VASP (157 atoms): 10,644 s on 32 vCPUs (AMD EPYC)."]}